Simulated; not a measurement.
{"step": "Al(EtCp)Cl2* → Al(EtCp)Cl* + Cl*", "abbreviations": {"EtCp": "ethylcyclopentadienyl, C7H9"}, "face": "IrAl(110)", "about": "Part of a network of reactions for the thermal atomic layer deposition of IrAl on itself. The slab was cut from the crystal at rev-vdW-DF2's lattice (a = 3.006 Å), and is 6.5 Å thick, with its lowest 50% of atoms held and Al and Ir outermost. In rev-vdW-DF2 it had the lowest surface energy, by only 1 to 3%, of 8 endings of 5 low-index faces that aren't polar, each in its smallest cell, at chemical potentials midway between those of the film's equilibria with its two neighbouring solids. In rev-vdW-DF2's tests of this slab with Cl, CO and an adatom, a finer k-mesh than the energies' moved an energy of adsorption by up to 0.04 eV (2.2%), a wider cell (where the site was the same) by 0.02 eV (1.0%), and more held layers by 0.08 eV (4.1%), where the percentages are of those energies' mean size.", "method": "Plane-wave PAW DFT in our DFT code. rev-vdW-DF2 made the structures and vibrations, from starts that learned potentials proposed, and r²SCAN+rVV10, optB88-vdW and RPBE are single points on those structures. optB88-vdW is close kin to rev-vdW-DF2, so their agreement shows little, and RPBE has no dispersion, so it binds large fragments too weakly. A star marks what is adsorbed. Each fragment is alone in its cell on a clean face, where a film that grows is crowded and rough. Energies are electronic, with no zero-point energy unless they say so. The slab is Al56Ir56, with its lowest 56 atoms held, in a cell of 1.79 nm² by 25 Å, with a dipole correction. Its k-mesh is 2×2 shifted for structures and 2×2 shifted for energies, which are extrapolated from a Gaussian smearing of 0.2 eV. Each energy had a search for lower electronic states. rev-vdW-DF2's also tested for a magnet, and the other methods have spin only where it found one. Wavenumbers are with the slab held still, so by the reduced mass the stretch of a bond to one of its atoms is too low, by up to about half where that atom is much the lighter. Reactants and products are each at their lowest found, and apart, from runs that aren't among those timed here. Free molecules and solids were relaxed in rev-vdW-DF2 too, in cells and meshes of their own, and each method has one cutoff for them and the slab. Atoms count as bonded within 1.22 times the sum of their covalent radii plus 0.1 Å, and hollows of different stacking aren't told apart.", "search": "The learned potential PET-MAD began 18 scans and 40 guesses with the bonds half made, and refined the lowest, which it also tried at 24 other places. Another learned potential climbed from 32 copies of the lowest tops. DFT tried 2 of the lowest paths, and a lower one may exist. Moves between sites and conformers are taken to be faster than the step. One calculator jumped between all these structures, which is the likely cause of any warning on its trajectory's energy.", "known_errors": ["Against 15 barriers of small molecules on Ru, Rh, Ir and NiAl, derived from measurements (three are those of functionals that match molecular beams, one of them RPBE), the mean absolute error was 0.41 eV (46% of the mean size) in rev-vdW-DF2, 0.50 (55%) in r²SCAN+rVV10, 0.35 (39%) in optB88-vdW and 0.16 (18%) in RPBE. On average rev-vdW-DF2 put the 7 from the gas 0.56 eV (77%) too low, the 5 splittings on the surface 0.29 eV (31%) too low and the 3 recombinations 0.28 eV (22%) too high. In rev-vdW-DF2, 29 differences between them of over 0.2 eV (0.87 on average) were 58% off, and 86% had the right sign. So rev-vdW-DF2 missed our pass mark (0.2 eV and 25%, with differences under 50% off and 85% right in sign). RPBE met it. Trends between faces are barely tested. No measured case had a halogen, a precursor or a large ligand, or was on Mo or a silicide.", "In all 26 whole reactions that were checked against tabulated enthalpies (of metal halides, carbonyls and RuO₄), all four methods put the way from the gaseous precursor to the film too far uphill, by a mean 1.6 to 1.9 eV a molecule (47% to 57% of the mean size). Their spread doesn't show this error, and how it's shared among the steps is unknown.", "A random 162 steps were searched again on PET-MAD alone, about three times as hard and from another seed. In rev-vdW-DF2 its top was over 0.1 eV lower (about 14% of a typical barrier) in 24, and that much higher in 11. Only 10 of the lower ones were converged saddles that lead to the products, and those were at most 0.5 eV lower.", "As a test of the program alone, VASP made r²SCAN+rVV10 single points on the same structures for 1099 steps of smaller fragments without spin. Its barriers differed from our DFT code's by a mean 0.004 eV (0.6% of their mean size), and by at most 0.03."], "outcome": "The top is a saddle that was converged on DFT's forces, with a negative curvature along its mode. DFT relaxations from its two sides gave the structures before and after it. Those could stop at 0.05 eV/Å, so either may be a shelf and no true minimum.", "top_above_the_reactants_eV": {"rev-vdW-DF2": 0.43, "r²SCAN+rVV10": 0.46, "optB88-vdW": 0.45, "RPBE": 0.4, "range": "0.06 eV, 14% of their mean size (0.03 eV without RPBE)"}, "top_above_the_free_molecule_eV": {"rev-vdW-DF2": -2.75, "r²SCAN+rVV10": -3.16, "optB88-vdW": -2.51, "RPBE": -0.72, "range": "2.44 eV, 107% of their mean size (0.65 eV without RPBE)", "signs": "agree"}, "reaction_energy_eV": {"rev-vdW-DF2": 0.04, "r²SCAN+rVV10": 0.05, "optB88-vdW": 0.09, "RPBE": -0.01, "range": "0.10 eV, of values near zero (0.05 eV without RPBE)", "signs": "too near zero to tell"}, "rates": {"about": "By transition-state theory, at kT/h over the highest in free energy of the top and the two sides, with no tunnelling, diffusion or count of equivalent paths. Where two fragments meet, a constant is per site, and is to be multiplied by both coverages. The adsorbate's atoms vibrate harmonically on a rigid slab, with imaginary modes and those under 50 cm⁻¹ raised to that, which understates the entropy of what is loosely bound.", "°C": [200, 300, 400], "forward": {"rev-vdW-DF2_zero_point_change_to_the_top_eV": -0.02, "rev-vdW-DF2_prefactor_over_the_top_at_300_°C_per_s": "6.9e+12", "log10_rate_constant_per_s": {"rev-vdW-DF2": [8.5, 9.3, 9.8], "r²SCAN+rVV10": [8.2, 9.0, 9.6], "optB88-vdW": [8.2, 9.0, 9.6], "RPBE": [8.8, 9.5, 10.0], "range": [0.6, 0.5, 0.4], "range_without_RPBE": [0.3, 0.3, 0.2]}}, "backward": {"rev-vdW-DF2_zero_point_change_to_the_top_eV": 0.0, "rev-vdW-DF2_prefactor_over_the_top_at_300_°C_per_s": "1.6e+12", "log10_rate_constant_per_s": {"rev-vdW-DF2": [8.1, 8.8, 9.3], "r²SCAN+rVV10": [7.9, 8.7, 9.2], "optB88-vdW": [8.3, 9.0, 9.5], "RPBE": [7.8, 8.6, 9.1], "range": [0.5, 0.4, 0.4], "range_without_RPBE": [0.4, 0.3, 0.3]}}, "from_the_gas": {"about": "Of an ideal gas that is trapped at every collision, and then either leaves or takes this step, on 15 sites a nm².", "collisions_per_site_and_s_at_10_Pa": [5800.0, 5300.0, 4900.0], "log10_chance_per_collision": {"rev-vdW-DF2": [0.0, 0.0, 0.0], "r²SCAN+rVV10": [0.0, 0.0, 0.0], "optB88-vdW": [0.0, 0.0, 0.0], "RPBE": [-0.1, -0.6, -1.4], "range": [0.1, 0.6, 1.4], "range_without_RPBE": [0.0, 0.0, 0.0]}}}, "in_rev-vdW-DF2": {"apart": {"Al(EtCp)Cl2*": "Al to 1 Al and 1 Ir; C to 1 Ir (×4); C to 1 Al; Cl to 1 Ir", "Al(EtCp)Cl*": "Al to 2 Al and 2 Ir; C to 1 Ir (×4); C to 1 Al", "Cl*": "Cl to 2 Al and 1 Ir"}, "along_the_path": {"before": {"eV_against_the_top_on_the_structures_mesh": -0.43, "parting_Al1–Cl18_Å": 2.27, "bonded": "Al to 1 Al and 1 Ir; C to 1 Ir (×4); C to 1 Al; Cl to 1 Ir"}, "top": {"eV_against_the_top_on_the_structures_mesh": 0.0, "parting_Al1–Cl18_Å": 2.88, "bonded": "Al to 1 Al and 2 Ir; C to 1 Ir (×4); C to 1 Al; Cl to 1 Al and 1 Ir"}, "after": {"eV_against_the_top_on_the_structures_mesh": -0.3, "parting_Al1–Cl18_Å": 5.03, "bonded": "Al to 2 Al and 2 Ir; C to 1 Ir (×4); C to 1 Al; Cl to 1 Al and 1 Ir"}}, "at_the_top": {"bonds_to_the_slab_Å": {"Al1–Ir(s)": [2.43, 2.83], "Al1–Al(s)": [2.6], "C9–Ir(s)": [2.28], "C10–Al(s)": [2.36], "C12–Ir(s)": [2.22], "C14–Ir(s)": [2.22], "C16–Ir(s)": [2.22], "Cl18–Ir(s)": [2.53], "Cl18–Al(s)": [2.54]}, "own_bonds_Å": {"C2–C6": 1.54, "C6–C9": 1.52, "Al1–C10": 2.15, "C9–C10": 1.53, "C10–C12": 1.52, "C12–C14": 1.45, "C9–C16": 1.45, "C14–C16": 1.5, "Al1–Cl19": 2.13}, "bader_charge_e": -0.3, "bader_charges_e": {"Al1": 2.12, "C2": 0.02, "C6": 0.05, "C9": -0.1, "C10": -0.71, "C12": -0.13, "C14": -0.16, "C16": -0.15, "Cl18": -0.64, "Cl19": -0.81}, "work_function_eV": {"clean": 5.18, "with_it": 4.91}, "d_band_centre_of_the_bonded_atoms_when_clean_eV": -1.7, "largest_move_of_a_slab_atom_Å": 0.17, "wavenumbers_cm-1": "70i 57 63 77 91 100 115 144 164 180 194 211 241 245 283 346 368 413 453 519 573 591 622 735 780 826 860 875 924 932 943 961 989 1019 1031 1039 1111 1169 1175 1253 1271 1295 1305 1344 1361 1415 1443 1452 2866 2881 2943 2949 3010 3017 3047 3052 3065", "structure_Å": "Al1 0.00 0.00 1.89; C2 -3.59 0.61 4.32; H3 -2.57 0.33 4.63; H4 -3.80 1.63 4.69; H5 -4.29 -0.08 4.82; C6 -3.78 0.52 2.80; H7 -4.84 0.64 2.55; H8 -3.50 -0.50 2.48; C9 -2.97 1.55 2.04; C10 -1.45 1.55 2.24; H11 -1.27 1.34 3.31; C12 -1.03 2.99 1.98; H13 -0.12 3.36 2.45; C14 -2.21 3.83 1.93; H15 -2.25 4.81 2.40; C16 -3.41 2.93 1.95; H17 -4.33 3.26 2.44; Cl18 -1.25 -2.59 2.09; Cl19 0.78 -0.40 3.83; Al(s) -1.25 1.15 -0.08; Ir(s) 1.23 0.27 -0.19; Ir(s) -1.34 -1.42 -0.16; Ir(s) -3.67 2.05 -0.07; Ir(s) -1.28 3.74 -0.09; Al(s) -1.23 -4.11 0.05"}}, "notes": ["Whatever has over nine atoms other than H is in a wider cell than the rest. Each energy is taken against its own cell's clean slab.", "No barrier was sought between the gas and its adsorbed state."], "doubts": ["Some of these results are doubtful; see the notes after them."], "notes_on_the_results": {"doubts": ["Al(EtCp)Cl2* has a ring that lies on the slab, and holds its Al by only one carbon, so it's well on the way to splitting.", "Al(EtCp)Cl* has a ring that lies on the slab, and holds its Al by only one carbon, so it's well on the way to splitting."]}, "run_times": ["a search for a fragment's poses with the learned potential PET-MAD (131 atoms): 1,047 s on 16 vCPUs (AMD EPYC).", "a search for a step's saddles with the learned potential PET-MAD (131 atoms): 1,023 s on 16 vCPUs (AMD EPYC).", "rev-vdW-DF2 search for a saddle and its ends in our DFT code, with the learned potential PET-MAD choosing the steps (131 atoms): 1,493 s on 16 vCPUs (AMD EPYC).", "rev-vdW-DF2 relaxation of a slab in our DFT code (112 atoms): 81 s on 16 vCPUs (AMD EPYC).", "rev-vdW-DF2 single point on a slab in our DFT code, with a search for lower electronic states, 3 runs (112 to 131 atoms): 57 to 543 s each on 16 vCPUs (AMD EPYC).", "r²SCAN+rVV10 single point on a slab in our DFT code, with a search for lower electronic states, 2 runs (112 to 131 atoms): 245 to 281 s each on 16 vCPUs (AMD EPYC, Intel Xeon).", "optB88-vdW single point on a slab in our DFT code, with a search for lower electronic states, 2 runs (112 to 131 atoms): 75 to 96 s each on 16 vCPUs (AMD EPYC).", "RPBE single point on a slab in our DFT code, with a search for lower electronic states, 2 runs (112 to 131 atoms): 50 to 61 s each on 16 vCPUs (AMD EPYC).", "searches for saddles and their ends with a learned potential, and not DFT (131 atoms): 37 s on one shared H100.", "rev-vdW-DF2 force constants of an adsorbate by finite differences in our DFT code, 4 runs (131 atoms): 684 to 1,601 s each on 16 vCPUs (AMD EPYC, Intel Xeon)."]}